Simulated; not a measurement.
{"formula": "Ca8CuAg2", "space_group": "Cm", "property": "electric field gradients and quadrupole couplings", "method": {"name": "r²SCAN", "program": "dft", "known_error": "In our tests on 74 crystals, 83 quadrupole couplings of various elements lay typically 10% from the measured ones, and within 25% four times in five, though small ones can be far off."}, "notes": ["The gradients are for atoms at rest. Vzz is the tensor's principal value of largest size. A coupling is the size of eQVzz/h, for the isotope's tabulated quadrupole moment Q (Stone, IAEA, INDC(NDS)-0833, 2021). A site's number counts its element's sites in the structure's order."], "caution": "Some of these results are doubtful; see the notes after them.", "values": {"sites": {"Ca1": {"Vzz_1e21_V_per_m2": 0.5, "asymmetry": 0.05, "isotope": "43Ca", "quadrupole_coupling_size_MHz": 0.495, "highest_NQR_line_MHz": 0.106}, "Ca2": {"Vzz_1e21_V_per_m2": 1.64, "asymmetry": 0.76, "isotope": "43Ca", "quadrupole_coupling_size_MHz": 1.62, "highest_NQR_line_MHz": 0.326}, "Ca3": {"Vzz_1e21_V_per_m2": -2.1, "asymmetry": 0.48, "isotope": "43Ca", "quadrupole_coupling_size_MHz": 2.07, "highest_NQR_line_MHz": 0.433}, "Ca4": {"Vzz_1e21_V_per_m2": 0.87, "asymmetry": 0.51, "isotope": "43Ca", "quadrupole_coupling_size_MHz": 0.859, "highest_NQR_line_MHz": 0.179}, "Ca5": {"Vzz_1e21_V_per_m2": 2.6, "asymmetry": 0.58, "isotope": "43Ca", "quadrupole_coupling_size_MHz": 2.57, "highest_NQR_line_MHz": 0.53}, "Cu": {"Vzz_1e21_V_per_m2": -0.91, "asymmetry": 0.22, "Vzz_axis": "towards a neighbouring Ca", "isotope": "63Cu", "quadrupole_coupling_size_MHz": 4.85, "highest_NQR_line_MHz": 2.45}, "Ag": {"Vzz_1e21_V_per_m2": -5.97, "asymmetry": 0.64}}}, "structure": {"cell": {"a": 8.965, "b": 13.545, "c": 6.512, "beta": 110.7}, "sites": [["Ca", "2a", 0, 0, 0], ["Ca", "2a", 0.2929, 0, 0.6301], ["Ca", "4b", 0.1401, 0.2959, 0.8045], ["Ca", "4b", 0.3556, 0.3718, 0.4064], ["Ca", "4b", 0.4351, 0.1301, 0.1914], ["Cu", "2a", 0.6442, 0, 0.0201], ["Ag", "4b", 0.1541, 0.1871, 0.3257]], "relaxed_in": "r²SCAN", "starting_structure": "a calculated one from the Alexandria database"}, "ground_state": {"method": "r²SCAN", "program": "dft", "energy_above_hull_meV_per_atom": 90, "magnetic_order": "none"}, "notes_on_the_results": {"notes": ["At Cu, a coarser mesh of k-points changes the gradient by 8%.", "By Löwdin's projections, Cu's d orbitals hold 9.78 electrons, and dxy + dx²−y² − (dxz + dyz)/2 − dz² is 0.00, with z along the axis of Vzz. These counts move charge from anions to cations, so they compare only between sites with like neighbours, and to about 0.03 electron. A positive imbalance makes Vzz more positive, but uneven p orbitals, which aren't counted, often outweigh it.", "At Ca1, Ca2, Ca3, Ca4, Ca5 and Ag, a coarser mesh of k-points may change the gradient by up to a quarter, or by 0.04 × 10²¹ V/m² where it is small."]}, "run_times": {"this_property": ["r²SCAN single point with electric field gradients, 2 runs (11 atoms): 15 s (252 k-points) and 71 s (576 k-points) on 16 vCPUs.", "r²SCAN single point (11 atoms, 252 k-points): 52 s on 16 vCPUs (Intel Xeon).", "Together these used 37 vCPU-minutes."]}}